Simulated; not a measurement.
{"material": "amorphous Si₅₄H₄₆ at 1.704 g/cm³", "nominal_atomic_percent": {"H": 46.0, "Si": 54.0}, "how_its_cells_were_made": "Learned potentials (NEPs) cooled 6 melts of about 148 atoms (starting temperature 2200 to 2500 K) at 5.1 to 21 K/ps, at the stated density. Of several coolings of each, the amorphous one of lowest energy was annealed by the learned potential PET-MAD. The amorphous ones were 6 from NEP89. VASP, in r²SCAN+rVV10 without spin, then relaxed each glass's atoms at 0 K. Springs hindered gas molecules from forming while it was hot. The density is an input. So fast a quench leaves far more dangling bonds than a real film has, and the composition may really crystallise or unmix.", "cells": 6, "density": {"method": "It's an input.", "g_per_cm3": 1.7}, "pressure": {"method": "The static pressure at that density, in r²SCAN+rVV10 by our DFT code.", "known_error": "It was within 1.5 GPa of VASP's in 19 films. It depends on the quench, and isn't a prediction of a deposited film's stress.", "gpa": 1.1}, "thermal_conductivity": {"method": "Calculated by the harmonic theory of Allen and Feldman, in r²SCAN+rVV10 without spin, by our plane-wave PAW DFT code. That relaxed each cell's atoms again at its volume, to 0.003 eV/Å, and found its force constants by perturbation theory, at 500 eV and the k-point (¼, ¼, ¼). They were interpolated to 4×4×4 wavevectors, with the long-ranged forces of the Born charges. Those forces are left out in cells 1, 2 and 3, where the filled and empty levels at that k-point, which may be a defect's, lie within 0.5 eV, and the levels there are smeared by 0.05 eV. A mode's diffusivity sums its couplings to the others by the heat flux, and we gave that sum's delta function a Gaussian's standard deviation of 1.1 meV, which is four spacings of the lower half of the modes. The modes have Bose–Einstein statistics, and the structure is frozen at every temperature. Anharmonicity, the long free paths of sound waves, any electrons' heat and a film's interfaces are left out.", "known_error": "It failed its check, and can read far too low. For 17 films of silicon nitride, silicon and carbon at room temperature, it gave a median 0.7 of the measured value, and 0.4 to 1.0 for eight in ten. It told them apart no better than one constant does. Hydrogenated silicon came out at a third of the measured value, and a bulk diamond-like carbon at under a tenth. Three carbon films read 0.8 to 1.5 at room temperature, and 0.4 to 0.9 at 100 K.", "numerical_tests": "In tests on ten networks' cells, more k-points moved the value at 300 K by 1% or less, and the Born charges' forces by up to 3%. Twice the atoms raised silicon's by 11%. VASP's force constants, with our own sum, agreed within about 1% in one cell.", "at_300_k_w_per_m_k": 0.412, "its_standard_error_over_the_cells": 0.008, "by_cell_at_300_k_w_per_m_k": {"1": 0.388, "2": 0.437, "3": 0.413, "4": 0.403, "5": 0.434, "6": 0.396}, "thermal_diffusivity_at_300_k_mm2_per_s": 0.253, "by_temperature_w_per_m_k": {"100 K": 0.258, "150 K": 0.321, "200 K": 0.363, "250 K": 0.392, "300 K": 0.412, "400 K": 0.436, "500 K": 0.45, "600 K": 0.458}}, "minimum_thermal_conductivity": {"method": "Cahill and Pohl's formula, for comparison, with the speeds of sound from Voigt's averages of VASP's r²SCAN+rVV10 elastic constants. For those a learned potential proposed how the ions follow a strain.", "known_error": "For 17 films, the value at 300 K was a median 0.75 of the measured one, and 0.55 to 1.5 for eight in ten. It told them apart no better than one constant does.", "longitudinal_and_transverse_speeds_km_per_s": [5.38, 3.08], "at_300_k_w_per_m_k": 0.93, "at_high_temperature_w_per_m_k": 1.0}, "thermodynamics": {"method": "Our harmonic sums over the same r²SCAN+rVV10 modes of our DFT code, at constant volume.", "known_error": "They weren't checked against measurements. They leave out anharmonicity, expansion, the glass transition and the configurational entropy.", "heat_capacity_j_per_g_k": {"100 K": 0.36, "150 K": 0.55, "200 K": 0.717, "250 K": 0.851, "300 K": 0.954, "400 K": 1.1, "500 K": 1.19, "600 K": 1.26}, "vibrational_entropy_at_300_k_j_per_k_and_mole_of_atoms": 14.9, "zero_point_energy_mev_per_atom": 128.0}, "vibrations": {"method": "Our sums over the same harmonic r²SCAN+rVV10 modes and Allen–Feldman diffusivities of our DFT code, with the cells pooled. A participation ratio is 1 where all atoms share a mode's energy equally.", "known_error": "They weren't checked against measurements. In four cells of various glasses, VASP's wavenumbers agreed within about 5 cm⁻¹ (root mean square). So small a cell describes the lowest band poorly, and overstates a localised mode's participation ratio.", "columns": ["per cent of the modes", "their mean diffusivity in mm²/s", "per cent of the conductivity at 300 K", "their mean participation ratio at Γ", "per cent of the infrared intensity at Γ, by the Born charges of cells 4, 5 and 6"], "by_wavenumber_per_cm": {"0 to 100": [6.5, 0.694, 29.5, 0.27, 0.3], "100 to 200": [16.0, 0.386, 39.1, 0.31, 1.2], "200 to 300": [6.9, 0.19, 7.8, 0.22, 0.8], "300 to 400": [8.6, 0.183, 8.2, 0.26, 0.9], "400 to 500": [15.7, 0.117, 8.3, 0.26, 2.1], "500 to 600": [9.9, 0.069, 2.6, 0.13, 9.3], "600 to 700": [11.4, 0.103, 3.7, 0.11, 28.6], "700 to 800": [4.5, 0.046, 0.5, 0.05, 6.4], "800 to 900": [2.5, 0.016, 0.1, 0.04, 11.3], "900 to 1000": [2.6, 0.013, 0.1, 0.04, 3.5], "1300 to 1400": [0.1, 0.001, 0.0, 0.01, 0.7], "1400 to 1500": [0.1, 0.009, 0.0, 0.01, 3.1], "2000 to 2100": [0.6, 0.003, 0.0, 0.01, 5.5], "2100 to 2200": [10.0, 0.007, 0.0, 0.02, 18.9], "2200 to 2300": [4.5, 0.007, 0.0, 0.02, 5.2]}}, "dielectric_response": {"method": "Perturbation theory in r²SCAN+rVV10 by our DFT code, on a shifted 2×2×2 mesh, with the ions' part from the harmonic modes at Γ. One soft mode can dominate that part in a cell, so these are medians over cells 4, 5 and 6.", "known_error": "These weren't checked against measurements, and defect levels in a quenched cell's gap can inflate them. In 16 cells the electronic constant was a median 7% above that of a method in VASP, and the static one 11%. In cell 4, the program warned that the k-points may be too few for this response.", "electronic_dielectric_constant": 7.47, "static_dielectric_constant": 9.1, "mean_born_charges_e": {"H": -0.52, "Si": 0.45}}, "run_times": ["r²SCAN+rVV10 relaxation, perturbation theory and Allen–Feldman sums in our DFT code, 3 runs (148 atoms): 1,652 to 2,331 s each on 16 vCPUs (AMD EPYC).", "r²SCAN+rVV10 relaxation, perturbation theory with a field and Allen–Feldman sums in our DFT code, 3 runs (147 to 148 atoms): 2,353 to 2,623 s each on 16 vCPUs (AMD EPYC)."]}